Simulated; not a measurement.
{"material": "a (110) superlattice of rutile TiO₂ and SnO₂, with 1 and 3 planes of cations in turn, stress-free", "wanted": "its permittivity, soft modes and gap, as a capacitor's dielectric", "series": ["a (110) superlattice of rutile TiO₂ and SnO₂, stress-free: the number of planes of each changes", "a (110) superlattice of rutile TiO₂ and another oxide, with 1 and 3 planes of cations in turn, stress-free: that oxide changes", "a (hkl) superlattice of rutile TiO₂ and SnO₂, with 1 and 3 planes of cations in turn, stress-free: the layers' plane changes"], "method": "Plane-wave PAW DFT in VASP 6.6.1 (a patched build, r10), at 0 K and without spin, in a neutral periodic cell, Ti₄Sn₁₂O₃₂. It has a cutoff of 600 eV, mostly the GW potentials, a correction for Pulay stress, and 6 k-points, moved a quarter of a step off Γ. The learned potential PET-MAD searched for distortions from 34 shaken starts, and PBEsol relaxed its lowest 3 minima and went on from the lowest. Each functional relaxed the atoms and the lattice itself, and went on downhill wherever a vibration at Γ was unstable, alone or with a strain, whose stiffness was taken from the learned potential. So only distortions with this cell's period were tried. Force constants are by central differences: along all 141 directions in PBEsol, and along the soft and polar ones (22 in r²SCAN+rVV10 and 20 in the LDA) in the others, with PBEsol's between the rest. Optical permittivities and Born charges are by perturbation theory, which VASP doesn't have for meta-GGAs. So each permittivity that is labelled r²SCAN+rVV10 has that functional's structure and forces, but PBEsol's optical part and Born charges on that structure. For fields of 1 MV/cm, the atoms are relaxed at fixed strain under the field's forces on their zero-field Born charges, with the symmetry that the field leaves. Gaps are on a finer mesh through Γ. A hybrid's is for the r²SCAN+rVV10 structure, as PBEsol's gap there plus the hybrid's change from it on a coarse mesh. The dielectric-dependent hybrid is PBE0 with its share of exact exchange set to 1 over PBEsol's mean optical permittivity there.", "definitions": "Permittivities are relative and at fixed strain, for one domain with classical ions at 0 K, and have no part from moving walls, hopping defects or carriers. a, b and c are the conventional axes of the ideal rutile structure, as this cell deforms them. Where it shears them, values along a, b and c are along the three perpendicular directions that lie nearest to them. A mean is a third of the trace. A numerical range is for every force constant being 0.1 eV/Å² stiffer or softer, and a permittivity is given as over a value where a direction that carries a dipole is too flat to resolve. The permittivity between two fields is the change in electric displacement over the change in field, each applied to the relaxed cell. An axis's soft mode is the lowest transverse vibration that gives at least a tenth of the ions' permittivity along it, or else the one that gives most. Where several give about a tenth, a slight change in the forces can change which that is. A negative frequency is an imaginary one. A polar distortion is one that allows a polarisation which the ions on their ideal sites wouldn't, and may be only a dopant's off-centring. Shifts are from the nearest ideal sites, less the anions' mean shift. Their polarisation has no part from the electrons, and includes that of the atoms that move around a dopant or vacancy, which isn't ferroelectricity. Space groups hold within 0.012 Å, and coordinations are Hoppe's effective ones. A cell's framework is the bonds of the cations on Ti's sites, up to 1.3 times each one's mean length. The cell counts as its phase while it keeps most of the ideal framework's bonds, gains few others, and keeps roughly its shape, so it may be tilted, distorted, or rebuilt around a dopant.", "known_errors": ["Against measurements, where the first method is judged by marks that were set beforehand. In these checks alone, a cell with any polar distortion counts as having a 1/ε of 0, since none of the measured crystals is ferroelectric.", "1/ε of rutile, anatase, SnO₂ and GeO₂ at room temperature, in r²SCAN+rVV10, PBEsol and the LDA: 7 values are off by a mean 27%, 31% and 21%, or with signs −23%, −31% and −19% (mark 20%). That misses.", "1/ε of rutile, titanates and BaZrO₃ under 50 K, in r²SCAN+rVV10, PBEsol and the LDA: 6 values are off by a mean 32%, 49% and 31%, or with signs −27%, −49% and −2.7% (mark 20%). That misses.", "1/ε between undoped oxides or their axes, in r²SCAN+rVV10, PBEsol and the LDA: 20 changes are off by 23%, 24% and 26% of their mean size (mark 50%); the sign is right in 20, 20 and 20 of 20 (mark 80%). That passes. Scored again afterwards, with each polar cell's own permittivity: 20 changes are off by 24%, 26% and 26% of their mean size; the sign is right in 20, 19 and 20 of 20.", "SrTiO₃'s permittivity between ±1 MV/cm at room temperature, from a fit that is probably extrapolated, and which of two directions in rutile a field lowers more, in r²SCAN+rVV10, PBEsol and the LDA: 1 value is off by 39%, 54% and 17%, or with signs 39%, 54% and 17% (mark 30%); the sign is right in 1, 1 and 1 of 1 (mark 100%). That misses.", "Undoped oxides' soft modes at room temperature, in r²SCAN+rVV10, PBEsol and the LDA: 11 values are off by a mean 17%, 27% and 15%, or with signs −14%, −27% and −9% (mark 15%). That misses.", "Undoped oxides' lattice constants at room temperature, in r²SCAN+rVV10, PBEsol and the LDA: 12 values are off by a mean 0.2%, 0.3% and 1.2%, or with signs −0.2%, −0.3% and −1.2% (mark 0.5%). That passes.", "Undoped oxides' optical permittivity, which for the first method is PBEsol's on its structure, in r²SCAN+rVV10, PBEsol and the LDA: 7 values are off by a mean 15%, 16% and 15%, or with signs 15%, 16% and 15% (mark 10%). That misses.", "Undoped oxides' gaps, mostly optical ones, in HSE06, the dielectric-dependent hybrid, r²SCAN+rVV10, PBEsol and the LDA: 18 values are off by a mean 8%, 6%, 29%, 42% and 40%, or with signs −2.6%, 3.0%, −29%, −42% and −40% (mark 10%); 11 changes are off by 38%, 20%, 38%, 48% and 43% of their mean size (mark 50%); the sign is right in 10, 11, 10, 9 and 10 of 11 (mark 80%). That passes.", "No superlattice has a check against measurements.", "Undoped rutile TiO₂ is much too soft here. Its permittivity in r²SCAN+rVV10 is about 270 along a and 440 along c, against a measured 90 and 167 at room temperature, and 115 and 251 at 4 K (Samara and Peercy). So it probably turns polar too readily with strain or dopants. In PBEsol even the stress-free crystal distorts, by its vibration at (½, ½, ¼), which the real one doesn't.", "A ferroelectric cell's permittivity is that of one frozen domain. So a dopant or strain that makes it more polar can lower it here, and yet raise it at room temperature, by bringing the Curie point nearer. No such permittivity has a check against measurements.", "A finer k-mesh moved a soft mode's force constant by up to 0.1 eV/Å² in rutile, anatase and SrTiO₃, which is about 3% of a permittivity of 100, and 30% of one of 1,000. Equivalent axes can differ by as much. Four cases were repeated whole on finer meshes, which moved their gaps by under 1%.", "In the first 63 repeats in Quantum ESPRESSO, with other potentials, PBEsol's 1/ε differed by a median 3%. Soft crystals differed more: KTaO₃'s permittivity was about 330 here and 2,500 there, and BaO's 109 and 75.", "The learned potential slightly favours polar forms. Of the first 135 cells that were searched again from another seed, two ended lower, by 1 and 4 meV per formula unit. "], "static_permittivity_normal_to_the_layers": {"r²SCAN+rVV10": 15.8, "PBEsol": 17.1, "LDA": 16.4}, "static_permittivity_along_a_b_c": {"r²SCAN+rVV10": [16.8, 16.8, 49.2], "PBEsol": [17.7, 17.7, 43.5], "LDA": [17.2, 17.2, 51.5]}, "mean_static_permittivity": {"r²SCAN+rVV10": 27.6, "PBEsol": 26.3, "LDA": 28.6}, "principal_static_permittivities": {"r²SCAN+rVV10": [15.8, 17.7, 49.4], "PBEsol": [17.1, 18.0, 43.7], "LDA": [16.4, 17.2, 52.2]}, "optical_permittivity_along_a_b_c": {"PBEsol on the r²SCAN+rVV10 structure": [4.77, 4.77, 5.44], "PBEsol": [4.79, 4.79, 5.43], "LDA": [4.7, 4.7, 5.38]}, "normal to the layers": {"static_permittivity's_numerical_range": {"r²SCAN+rVV10": [15.6, 15.9], "PBEsol": [16.9, 17.3], "LDA": [16.3, 16.6]}, "permittivity_between_fields_of_±1_MV_per_cm": {"r²SCAN+rVV10": 15.7, "PBEsol": 17.1, "LDA": 16.3}, "polarisation_gained_in_each_field_uC_per_cm2": {"r²SCAN+rVV10": [1.31, 1.31], "PBEsol": [1.42, 1.42], "LDA": [1.36, 1.36]}, "energy_stored_in_each_field_J_per_cm3": {"r²SCAN+rVV10": [0.65, 0.65], "PBEsol": [0.71, 0.71], "LDA": [0.67, 0.67]}}, "soft_mode_along_a_b_c_per_cm": {"r²SCAN+rVV10": [245, 245, 68], "PBEsol": [213, 213, 66], "LDA": [217, 217, 73]}, "its_share_of_the_ions'_permittivity": {"r²SCAN+rVV10": [0.25, 0.25, 0.42], "PBEsol": [0.13, 0.13, 0.34], "LDA": [0.16, 0.16, 0.47]}, "the_cell's_lowest_and_highest_optical_vibration_per_cm": {"PBEsol": [54, 775]}, "gap_eV": {"r²SCAN+rVV10": 2.21, "PBEsol": 1.43, "LDA": 1.67, "HSE06": 3.31, "dielectric-dependent hybrid": 3.55}, "dielectric-dependent_hybrid's_share_of_exact_exchange": 0.2, "space_group": {"r²SCAN+rVV10": "Pm, with a polar distortion", "PBEsol": "Pm, with a polar distortion", "LDA": "Pm, with a polar distortion"}, "a_b_c_A": {"r²SCAN+rVV10": [4.722, 4.722, 3.145], "PBEsol": [4.743, 4.743, 3.152], "LDA": [4.697, 4.697, 3.13]}, "angles_deg": {"r²SCAN+rVV10": [89.8, 90.2, 90.5], "PBEsol": [89.7, 90.3, 90.6], "LDA": [89.8, 90.2, 90.6]}, "volume_per_formula_unit_A3": {"r²SCAN+rVV10": 35.06, "PBEsol": 35.45, "LDA": 34.53}, "mean_polar_shift_of_Ti_along_a_b_c_A": {"r²SCAN+rVV10": [-0.135, 0.135, 0.06], "PBEsol": [-0.141, 0.141, 0.055], "LDA": [-0.137, 0.137, 0.073]}, "polarisation_of_the_ions'_shifts_by_formal_charges_uC_per_cm2": {"r²SCAN+rVV10": 9.4, "PBEsol": 9.9, "LDA": 9.7}, "what_explains_them_in_r²SCAN+rVV10": {"by_element": {"Ti": {"mean_bond_A": 1.948, "shortest_bond_A": 1.815, "coordination": 5.1, "largest_shift_A": 0.23, "mean_PBEsol_born_charge_along_a_b_c_e": [4.67, 4.67, 6.85]}, "Sn": {"mean_bond_A": 2.051, "shortest_bond_A": 2.042, "coordination": 6.0, "largest_shift_A": 0.06, "mean_PBEsol_born_charge_along_a_b_c_e": [4.34, 4.34, 4.47]}, "O": {"largest_shift_A": 0.09, "mean_PBEsol_born_charge_along_a_b_c_e": [-2.21, -2.21, -2.53]}}, "framework's_bonds": {"ideal": 96, "lost": 0, "new": 0}, "valence_edge": {"over_the_mean_potential_at_the_oxygen_cores_eV": 122.59, "elements'_shares": {"O": 1.0}}, "conduction_edge": {"over_the_mean_potential_at_the_oxygen_cores_eV": 124.8, "elements'_shares": {"Sn": 0.47, "O": 0.38, "Ti": 0.16}}}, "changes": {"from": "rutile TiO₂, stress-free", "1000 over the mean static permittivity": {"r²SCAN+rVV10": 33.1, "PBEsol": 36.0, "LDA": 30.9, "methods_agree_on_the_sign": "yes"}, "the gap, in eV": {"r²SCAN+rVV10": 0.0, "PBEsol": -0.44, "LDA": -0.17, "HSE06": -0.09, "dielectric-dependent hybrid": 0.55, "methods_agree_on_the_sign": "no"}}, "r²SCAN+rVV10_structure": {"cell_A": [[-0.011, 0.011, 6.29], [4.744, -4.744, -0.016], [9.399, 9.399, 0.0]], "fractional_positions": {"Ti": "0.2422 0.4696 0.0000; 0.7422 0.4696 0.0000; 0.0248 0.9784 0.0000; 0.5248 0.9784 0.0000", "Sn": "0.2501 0.0023 0.2459; 0.7501 0.0023 0.2459; 0.9993 0.5024 0.2458; 0.2495 0.5023 0.5000; 0.4993 0.5024 0.2458; 0.7495 0.5023 0.5000; 0.9997 0.0023 0.5000; 0.2501 0.0023 0.7541; 0.4997 0.0023 0.5000; 0.7501 0.0023 0.7541; 0.9993 0.5024 0.7542; 0.4993 0.5024 0.7542", "O": "0.9976 0.4993 0.0913; 0.2393 0.1984 0.0000; 0.2545 0.8156 0.0000; 0.4976 0.4993 0.0913; 0.7393 0.1984 0.0000; 0.7545 0.8156 0.0000; 0.0002 0.0017 0.1456; 0.9999 0.0022 0.3450; 0.2489 0.3067 0.2465; 0.5002 0.0017 0.1456; 0.4999 0.0022 0.3450; 0.7489 0.3067 0.2465; 0.2499 0.6977 0.2462; 0.7499 0.6977 0.2462; 0.9995 0.5023 0.4008; 0.9995 0.5023 0.5992; 0.2502 0.1972 0.5000; 0.2491 0.8074 0.5000; 0.4995 0.5023 0.4008; 0.4995 0.5023 0.5992; 0.7502 0.1972 0.5000; 0.7491 0.8074 0.5000; 0.9999 0.0022 0.6550; 0.0002 0.0017 0.8544; 0.2489 0.3067 0.7535; 0.4999 0.0022 0.6550; 0.5002 0.0017 0.8544; 0.7489 0.3067 0.7535; 0.2499 0.6977 0.7538; 0.7499 0.6977 0.7538; 0.9976 0.4993 0.9087; 0.4976 0.4993 0.9087"}}, "run_times": ["a search with the learned potential PET-MAD, 3 runs (24 to 48 atoms): 56 to 201 s each on 16 vCPUs (AMD EPYC, Intel Xeon).", "PBEsol relaxation in VASP, 6 runs (48 atoms): 548 to 1,272 s each on 32 vCPUs (AMD EPYC).", "PBEsol forces on displaced atoms in VASP, 6 runs (48 atoms): 2,114 to 3,623 s each on 32 vCPUs (AMD EPYC, Intel Xeon).", "r²SCAN+rVV10 relaxation in VASP, 2 runs (48 atoms): 1,343 to 2,474 s each on 32 vCPUs (AMD EPYC).", "PBEsol permittivity and Born charges by perturbation theory in VASP, 2 runs (48 atoms): 3,801 to 5,328 s each on 32 vCPUs (AMD EPYC).", "r²SCAN+rVV10 forces on displaced atoms in VASP, 6 runs (48 atoms): 1,230 to 2,661 s each on 32 vCPUs (AMD EPYC, Intel Xeon).", "r²SCAN+rVV10 relaxation under constant forces in VASP (48 atoms): 2,238 s on 32 vCPUs (AMD EPYC).", "r²SCAN+rVV10 levels on a fine mesh in VASP (48 atoms): 1,047 s on 32 vCPUs (AMD EPYC).", "PBEsol relaxation under constant forces in VASP (48 atoms): 1,192 s on 32 vCPUs (AMD EPYC).", "PBEsol levels on a fine mesh in VASP, 2 runs (48 atoms): 723 to 765 s each on 32 vCPUs (AMD EPYC).", "LDA relaxation in VASP (48 atoms): 1,254 s on 32 vCPUs (AMD EPYC).", "LDA forces on displaced atoms in VASP, 3 runs (48 atoms): 823 to 2,203 s each on 32 vCPUs (AMD EPYC, Intel Xeon).", "LDA permittivity and Born charges by perturbation theory in VASP (48 atoms): 3,501 s on 32 vCPUs (AMD EPYC).", "LDA relaxation under constant forces in VASP (48 atoms): 794 s on 32 vCPUs (AMD EPYC).", "LDA levels on a fine mesh in VASP (48 atoms): 532 s on 32 vCPUs (AMD EPYC).", "HSE06 single point in VASP, 3 runs (24 to 48 atoms): 648 to 2,015 s each on 32 vCPUs (AMD EPYC, Intel Xeon).", "dielectric-dependent hybrid single point in VASP (48 atoms): 1,096 s on 32 vCPUs (AMD EPYC).", "PBEsol relaxation in VASP, 6 runs (24 atoms): 154 to 585 s each on 16 vCPUs (AMD EPYC, Intel Xeon).", "PBEsol forces on displaced atoms in VASP, 9 runs (24 atoms): 512 to 931 s each on 16 vCPUs (AMD EPYC, Intel Xeon).", "r²SCAN+rVV10 relaxation in VASP, 3 runs (24 atoms): 811 to 1,492 s each on 16 vCPUs (AMD EPYC).", "PBEsol permittivity and Born charges by perturbation theory in VASP, 2 runs (24 atoms): 1,226 to 1,533 s each on 16 vCPUs (AMD EPYC).", "r²SCAN+rVV10 forces on displaced atoms in VASP, 4 runs (24 atoms): 730 to 854 s each on 16 vCPUs (Intel Xeon).", "LDA relaxation in VASP, 2 runs (24 atoms): 320 to 877 s each on 16 vCPUs (AMD EPYC).", "LDA forces on displaced atoms in VASP, 2 runs (24 atoms): 286 to 532 s each on 16 vCPUs (AMD EPYC, Intel Xeon).", "PBEsol levels on a fine mesh in VASP, 2 runs (24 atoms): 229 to 295 s each on 16 vCPUs (AMD EPYC, Intel Xeon)."]}